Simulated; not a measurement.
{"series": "Films of Cr3Si (A15) with diffuse faces", "what_changes": "the face and the current's direction", "about": "These values are gathered from the members' own records, and the series may have further members that aren't given here. A pair of members is compared in the methods that have both. The methods disagree on it if two put it in opposite orders, each by more than any stated margin, and it's otherwise too close to tell if one is within that margin. Signs are counted likewise. A percentage is null where the mean size is within the margin. Agreement between methods doesn't show that they're right.", "quantities": [{"quantity": "the resistivity at 10 nm and 295 K, in µΩ cm", "methods_and_checks": ["Plane-wave PAW DFT, on perfect crystals, each at its functional's own 0 K lattice. Each film or square line is a flawless single crystal at 295 K, with the bulk's bands, and with walls that are assumed to scatter every electron diffusely. Grain boundaries, liners, surface states and confinement are left out, so the narrowest widths only show that model's limit. It's solved in the relaxation-time approximation, in which each state takes the transport time of the nearest patch of the Fermi surface in the bulk's full Boltzmann solution for scattering by phonons. A mean is over 192 evenly spread orientations, as for long grains in series. This model passed its lab check on elemental metals' films. With diffuse faces the main method differed from 16 measured rises in resistivity of thin single-crystal films, of 6 elemental metals and nearly all from one laboratory, by 39% on average (12 too low), where our limit for passing is 50%, and gave about half of the one magnet's. It differed from 12 less certain values by a factor of 1.5 on average. An earlier study of this model missed a stricter limit on more films. Lines are unchecked. No compound has a firm check. The indices count a conventional cell whose a, b and c are 4.48, 4.48 and 4.48 Å. It came out as an ordered magnet in r²SCAN, and is taken as fully ordered there. Its ordering temperature wasn't calculated. Our search can't find a magnetic order that needs a wider cell, or that is lower only once its own lattice has relaxed. In r²SCAN its moments lower its symmetry to R-3c (167), but its tensors are averaged, and its faces named, as in the original space group. In r²SCAN the program warned that its phonons may be too soft, as its spins are taken to follow them at once. A magnet's two spins are assumed to conduct apart, with no mixing and no scattering by magnons, so its resistivity can be far too low and its paths far too long."], "members": [{"member": "(001), with the current along [100]"}, {"member": "(001), with the current at right angles to [100]"}, {"member": "(110), with the current along [001]"}, {"member": "(110), with the current at right angles to [001]"}, {"member": "(111), with the current along [10-1]"}, {"member": "(111), with the current at right angles to [10-1]"}]}]}